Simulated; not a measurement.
{"title": "Cl* + H* → HCl(g), at two bonded surface atoms (Al–Cl and As–H) on AlAs(110)", "sort": "recombinative desorption", "process": "epitaxy on AlAs from the vapour, or its doping, pretreatment or contamination", "equation": "Cl* + H* → HCl(g)", "surface": "AlAs(110): unreconstructed, and the face of cleavage rather than the usual one of growth. It is clean but for the reacting site. The site is two bonded surface atoms (Al and As), of which the first bears Cl and the second H. In the equation, * marks a group on the surface.", "series": [{"series": "recombinative desorption, as the reaction changes (crystal: AlAs; face: (110); cover of the other sites: none; site: two bonded surface atoms)", "what_changes": "the reaction", "here": "Cl* + H* → HCl(g), at two bonded surface atoms (Al–Cl and As–H)"}, {"series": "recombinative desorption, as the crystal changes (reaction: Cl* + H* → HCl(g); face: (110); cover of the other sites: none; site: two bonded surface atoms)", "what_changes": "the crystal", "here": "AlAs, at two bonded surface atoms (Al–Cl and As–H)"}, {"series": "recombinative desorption, as the site changes (reaction: Cl* + H* → HCl(g); crystal: AlAs; face: (110); cover of the other sites: none)", "what_changes": "the site", "here": "at two bonded surface atoms (Al–Cl and As–H)"}], "method": {"slab": "The slab has 5 atomic layers, and was built at the bulk's r²SCAN+rVV10 lattice constants. Its lowest layer is held, as is the underside's ending of H. The top's reconstruction and cover were chosen, and weren't tested against others. For this record DFT relaxed all but the 24 held atoms of the slab's 74 (Al₃₀As₃₀H₁₃Cl), in a periodic cell of 12.02 by 11.33 Å at 90° (1.36 nm²) that is 25 Å high. Any DFT that went into making the slab beforehand, as for its lattice constants, was done in our DFT code, another plane-wave PAW code.", "dft": "Plane-wave PAW DFT in VASP 6.6.1, with a cutoff of 500 eV, a 2×2 mesh of k-points shifted from Γ by 0.5 and 0.5 of a step, Gaussian smearing of 0.02 eV and a dipole correction. Each gas is one molecule in a box, at the same cutoff. The PAW datasets are VASP's Al, As_d, Cl_h and H_GW, whose projectors are applied in real space on slabs. Structures were converged on r²SCAN+rVV10's own forces, to 0.03 eV/Å unless a doubt says otherwise, by our optimiser, in which a learned potential only chooses the next point. Each energy is then a single point from a fresh start, with its total moment held at a whole number. Where a closed shell on a slab had orbitals that polarise easily, or a narrow gap, a start with opposed moments was tried too, and a triplet if that won, if the gap was narrow or, in r²SCAN+rVV10, if one atom had filled and empty levels close together. A molecule with a small gap was tried at other total moments. Other methods began from r²SCAN+rVV10's moments, and on a slab kept an open shell's total. The lowest state is given, and that search can miss a lower one. The values in HSE06-D3(BJ), rev-vdW-DF2 and RPBE are such single points on r²SCAN+rVV10's structures, and not those methods' own minima or saddles. RPBE has no dispersion term, so can put a state that dispersion binds, as it does a large adsorbed molecule, far too high. Short launches in RPBE start each run, seed its spins, and print the charges of r²SCAN+rVV10's orbitals, which they then hold still. Their energies and forces, of which VASP can warn, aren't used.", "search": "Paths were searched with the potential PET-MAD (PET-MAD-S 1.6, learned from r²SCAN without spin), with D3(BJ) added. From 1 choice of reacting atoms it relaxed 95 poses with the bonds half made, tried to climb from 1 of them to saddles, and drove the bonds from 10 other starts, and found 11 paths, repeats included. One of the lowest paths was then tried in DFT. Each saddle has a negative curvature in DFT, and was followed down on both sides. A lower path, or another reaction altogether, may exist.", "zero_point_terms": "They are harmonic, from the vibrations of 8 atoms at and around the reacting bonds, with all the others held. Each is for r²SCAN+rVV10's own states, and needn't suit a method whose value is between others. DFT's are from central differences of 0.03 Å, which soften the turning of an X–H, so that a free H₂'s or HF's reads up to about 200i cm⁻¹. "}, "known_errors": ["This sort of step missed our check against measurements. Against 6 measured barriers to the desorption of H₂ from Si, Ge and diamond, and of HCl and HBr from Ge, with zero-point terms added and the lowest of our mechanisms for each, r²SCAN+rVV10 was off by 0.33 eV on average (15% of their mean size), and too high in 4. On the same structures the error was 0.34 eV (15%) in HSE06-D3(BJ), 0.43 eV (19%) in rev-vdW-DF2, 0.49 eV (21%) in RPBE. Of 8 differences over 0.3 eV between those cases, r²SCAN+rVV10 had the right sign in 8, and was off by 0.63 eV (39%) on average. Most of the references rest on desorption peaks with an assumed prefactor, and are uncertain by about 15%. The largest misses, on diamond, are each for one mechanism. These checks, and any counts of repeated searches, are from calculations in our DFT code, another code. On our DFT code's structures for 81 cases, VASP's barriers and energies differed from that code's by a mean 0.016 eV in r²SCAN+rVV10 (1.4% of their mean size), by 0.009 eV or less in HSE06-D3(BJ) and RPBE (under 1%), and by 0.031 eV in rev-vdW-DF2 (3%). In the 38 quickest of 64 cases that were repeated whole, r²SCAN+rVV10's values differed by a median 0.013 eV (1%). But three of those searches ended with another path or site, and had values up to fourfold, or 1.5 eV, apart.", "In 94 random steps of this kind, a second search with two to four times the tries found a path more than 0.1 eV lower, or one with no barrier, in 6, where barriers averaged 1.0 eV. Six slower ones hadn't ended, and neither search can find a mechanism that wasn't among its routes.", "In our DFT code, a finer k-mesh moved barriers and reaction energies by under 0.01 eV on average (under 1%), and by 0.17 eV at most.", "Energies are electronic ones, extrapolated to no smearing, with no zero-point, thermal or entropy terms and no spin–orbit coupling. They hold for this slab and coverage, and the slab's size wasn't varied for this case."], "reacting_bonds": {"site_and_mechanism": "the two groups join and leave", "bonds_to_form": ["Cl74–H73"], "bonds_to_break": ["As4–H73"], "bonds_free_to_break_or_stay": ["Al8–Cl74"]}, "outcome": "One saddle was found on the path. The path's largest rise is from the surface before the step to the products apart.", "values": [{"quantity": "barrier", "definition": "The energy of the saddle less that of the surface before the step.", "eV": {"r²SCAN+rVV10": 1.51, "HSE06-D3(BJ)": 1.57, "rev-vdW-DF2": 1.44, "RPBE": 1.44}, "agreement": "The slab's 3 methods with dispersion span 0.13 eV, or 9% of r²SCAN+rVV10's value.", "zero_point_term_to_add_eV": {"r²SCAN+rVV10": -0.11}}, {"quantity": "reverse barrier", "definition": "The energy of the saddle less that of the path's end.", "eV": {"r²SCAN+rVV10": 0.13, "HSE06-D3(BJ)": 0.21, "rev-vdW-DF2": 0.14, "RPBE": 0.18}, "agreement": "The slab's 3 methods with dispersion span 0.08 eV, or 62% of r²SCAN+rVV10's value.", "zero_point_term_to_add_eV": {"r²SCAN+rVV10": -0.09}}, {"quantity": "largest rise", "definition": "Each method's own largest rise from one state to a later one, between the reactants and the products, among the states that it calculated. In r²SCAN+rVV10 it's from the surface before the step to the products apart.", "eV": {"r²SCAN+rVV10": 1.82, "HSE06-D3(BJ)": 1.83, "rev-vdW-DF2": 1.66, "RPBE": 1.44}, "agreement": "The slab's 3 methods with dispersion span 0.17 eV, or 9% of r²SCAN+rVV10's value.", "zero_point_term_to_add_eV": {"r²SCAN+rVV10": -0.06}}, {"quantity": "reaction energy", "definition": "The energy of the products apart less that of the surface before the step. It's negative where the step releases energy. The surface after is the lowest of 2 relaxed forms.", "eV": {"r²SCAN+rVV10": 1.82, "HSE06-D3(BJ)": 1.83, "rev-vdW-DF2": 1.66, "RPBE": 1.25}, "agreement": "The slab's 3 methods with dispersion agree on the sign, and span 0.17 eV, or 9% of r²SCAN+rVV10's value. RPBE, without dispersion, has the same sign as r²SCAN+rVV10.", "zero_point_term_to_add_eV": {"r²SCAN+rVV10": -0.06}}, {"quantity": "reaction energy before anything leaves", "definition": "The energy of the path's end less that of the surface before the step.", "eV": {"r²SCAN+rVV10": 1.39, "HSE06-D3(BJ)": 1.36, "rev-vdW-DF2": 1.3, "RPBE": 1.26}, "agreement": "The slab's 3 methods with dispersion agree on the sign, and span 0.09 eV, or 6% of r²SCAN+rVV10's value. RPBE, without dispersion, has the same sign as r²SCAN+rVV10.", "zero_point_term_to_add_eV": {"r²SCAN+rVV10": -0.02}}, {"quantity": "desorption energy of what leaves", "definition": "The energy of the products apart less that of the path's end. It includes the surface's relaxation afterwards, and no barrier to it was searched for.", "eV": {"r²SCAN+rVV10": 0.44, "HSE06-D3(BJ)": 0.47, "rev-vdW-DF2": 0.37, "RPBE": -0.01}, "agreement": "The slab's 3 methods with dispersion agree on the sign, and span 0.10 eV, or 23% of r²SCAN+rVV10's value.", "zero_point_term_to_add_eV": {"r²SCAN+rVV10": -0.04}}], "rate_constants": {"about": "log₁₀ of rates in s⁻¹ over one saddle at one site, by harmonic transition-state theory. Each takes its method's energies, and r²SCAN+rVV10's quantum vibrations of the atoms that the zero-point terms cover, with those under 50 cm⁻¹ raised to that. The spread is that of the methods with dispersion. It isn't the whole error, since tunnelling, other paths, anharmonic motion and the other atoms' entropy are left out. None is given where a barrier is too low for the theory, or from a molecule that the method binds by under 3kT. They haven't been checked against measurements, and aren't rates of growth or etching.", "tables": [{"of": "From the surface before the step over the saddle. The products lie above this saddle, so the whole step can be far slower.", "rates": [{"celsius": 400, "log10_per_second": {"r²SCAN+rVV10": 2.5, "HSE06-D3(BJ)": 2.0, "rev-vdW-DF2": 3.0, "RPBE": 3.0}, "spread_in_decades": 1.0}, {"celsius": 550, "log10_per_second": {"r²SCAN+rVV10": 4.4, "HSE06-D3(BJ)": 4.1, "rev-vdW-DF2": 4.9, "RPBE": 4.9}, "spread_in_decades": 0.8}, {"celsius": 700, "log10_per_second": {"r²SCAN+rVV10": 5.8, "HSE06-D3(BJ)": 5.5, "rev-vdW-DF2": 6.2, "RPBE": 6.2}, "spread_in_decades": 0.7}]}, {"of": "Backwards from the path's end over the saddle. The molecule can desorb instead, so this doesn't rank gases by how readily they react.", "rates": [{"celsius": 400, "log10_per_second": {"r²SCAN+rVV10": 11.6, "HSE06-D3(BJ)": 11.0, "rev-vdW-DF2": 11.5, "RPBE": null}, "spread_in_decades": 0.6}, {"celsius": 550, "log10_per_second": {"r²SCAN+rVV10": 11.6, "HSE06-D3(BJ)": 11.1, "rev-vdW-DF2": 11.5, "RPBE": null}, "spread_in_decades": 0.5}, {"celsius": 700, "log10_per_second": {"r²SCAN+rVV10": 11.7, "HSE06-D3(BJ)": 11.2, "rev-vdW-DF2": 11.6, "RPBE": null}, "spread_in_decades": 0.5}]}]}, "notes": ["HSE06-D3(BJ)'s exact exchange is on VASP's coarser grid (PRECFOCK = Fast). "], "states": {"about": "All of these are r²SCAN+rVV10's, unless a key names another method. An atom's number is its place in the cell, and a bonded neighbour is any atom within about 1.3 times the sum of the covalent radii, which at a saddle can be a mere contact. Energies count from the surface before the step, with any arriving gas far away. An imaginary wavenumber is from DFT's curvature along a direction that the optimiser's model gave, so its size is roughly a lower limit. Stiff vibrations are the harmonic ones above 1300 cm⁻¹, of the atoms around the reacting bonds alone. A slab's gap and edges are those of the whole thin slab at its k-points, surface states and underside included, so they aren't the material's own. Those points omit Γ, so they can overstate even the slab's gap, and serve only to compare states. Where a molecule has no bound empty level, its LUMO is a state of its box. The dipole is the whole cell's, and is positive where its positive end is on top. Bader's charges are from VASP's smooth valence density, in basins that critic2 found, and in tests lay up to 0.23 e from those of our DFT code (about 6% of Si's, and 10% of H's). ", "in_order": [{"state": "the surface before the step", "is": "a minimum", "energy_eV": 0.0, "lengths_Å": {"Cl74–H73": 4.09, "As4–H73": 1.51, "Al8–Cl74": 2.12}, "stiff_vibrations_per_cm": [2197], "bonded_neighbours_Å": {"As4": "H73 1.51, Al7 2.44, Al16 2.48, Al8 2.53", "Al8": "Cl74 2.12, As5 2.43, As20 2.46, As4 2.53", "H73": "As4 1.51", "Cl74": "Al8 2.12"}, "bader_charges_e": {"As4": -1.16, "Al8": 2.12, "H73": -0.19, "Cl74": -0.82}, "gap_eV": {"r²SCAN+rVV10": 1.91, "HSE06-D3(BJ)": 2.27}, "band_edges_from_the_vacuum_eV": {"r²SCAN+rVV10": {"highest_filled": -5.97, "lowest_empty": -4.06}, "HSE06-D3(BJ)": {"highest_filled": -6.17, "lowest_empty": -3.89}}, "dipole_e_Å": -0.09}, {"state": "the path's start", "is": "a minimum", "energy_eV": 0.0, "lengths_Å": {"Cl74–H73": 4.09, "As4–H73": 1.51, "Al8–Cl74": 2.12}}, {"state": "the saddle", "is": "a saddle", "energy_eV": 1.51, "lengths_Å": {"Cl74–H73": 1.54, "As4–H73": 1.85, "Al8–Cl74": 2.34}, "angles_deg": {"As4–H73–Cl74": 148, "Al8–Cl74–H73": 66}, "imaginary_wavenumber_per_cm": 487, "bonded_neighbours_Å": {"As4": "H73 1.85, Al7 2.42, Al16 2.45, Al8 2.50", "Al8": "Cl74 2.34, As20 2.42, As5 2.43, As4 2.50", "H73": "Cl74 1.54, As4 1.85", "Cl74": "H73 1.54, Al8 2.34"}, "bader_charges_e": {"As4": -1.71, "Al8": 2.02, "H73": 0.25, "Cl74": -0.57}, "gap_eV": {"r²SCAN+rVV10": 1.9, "HSE06-D3(BJ)": 2.26}, "dipole_e_Å": 0.08}, {"state": "the path's end", "is": "a minimum", "energy_eV": 1.39, "lengths_Å": {"Cl74–H73": 1.29, "As4–H73": 3.04, "Al8–Cl74": 2.6}, "stiff_vibrations_per_cm": [2823], "bonded_neighbours_Å": {"As4": "Al7 2.41, Al8 2.44, Al16 2.45", "Al8": "As20 2.42, As5 2.43, As4 2.44, Cl74 2.60", "H73": "Cl74 1.29", "Cl74": "H73 1.29, Al8 2.60"}, "bader_charges_e": {"As4": -1.86, "Al8": 1.96, "H73": 0.34, "Cl74": -0.36}, "gap_eV": {"r²SCAN+rVV10": 1.89, "HSE06-D3(BJ)": 2.25}, "dipole_e_Å": 0.35}, {"state": "the surface after the step", "is": "a minimum", "bonded_neighbours_Å": {"As4": "Al7 2.41, Al8 2.41, Al16 2.46", "Al8": "As5 2.41, As4 2.41, As20 2.41"}, "bader_charges_e": {"As4": -1.83, "Al8": 1.87}, "gap_eV": {"r²SCAN+rVV10": 1.85, "HSE06-D3(BJ)": 2.2}, "band_edges_from_the_vacuum_eV": {"r²SCAN+rVV10": {"highest_filled": -5.81, "lowest_empty": -3.96}, "HSE06-D3(BJ)": {"highest_filled": -6.0, "lowest_empty": -3.8}}, "dipole_e_Å": 0.06}, {"state": "the leaving gas", "is": "a molecule of HCl", "lengths_Å": {"Cl74–H73": 1.28}, "stiff_vibrations_per_cm": [2971], "bonded_neighbours_Å": {"H73": "Cl74 1.28", "Cl74": "H73 1.28"}, "bader_charges_e": {"H73": 0.29, "Cl74": -0.29}, "homo_lumo_gap_eV": {"r²SCAN+rVV10": 7.8, "HSE06-D3(BJ)": 8.31}}]}, "structures": {"about": "Positions in Å of the reacting groups and the atoms that hold them, with the vacuum along +z. The slab is periodic in its plane, so two bonded atoms may be printed a cell apart. The minima and saddles are r²SCAN+rVV10's.", "the path's start": "As4 2.04 4.28 15.15; As5 6.02 3.97 15.52; Al7 -0.17 5.26 14.83; Al8 4.20 5.58 15.34; Al16 2.02 2.72 13.23; As20 4.02 6.99 13.33; H73 1.87 3.33 16.31; Cl74 4.01 6.72 17.12", "the saddle": "As4 1.97 4.04 15.38; As5 6.00 3.99 15.49; Al7 -0.06 5.21 14.82; Al8 4.05 5.38 15.05; Al16 2.03 2.70 13.33; As20 4.01 7.04 13.29; H73 2.68 5.05 16.75; Cl74 3.58 6.23 17.18", "the path's end": "As4 2.01 4.02 15.49; As5 6.02 4.00 15.49; Al7 0.00 5.18 14.83; Al8 4.03 5.29 14.98; Al16 2.01 2.78 13.38; As20 4.01 7.02 13.28; H73 3.12 5.87 17.63; Cl74 3.96 6.72 17.15"}, "run_times": ["relaxations with the learned potential PET-MAD and D3(BJ) (74 atoms): 22 s on 8 vCPUs (Intel Xeon).", "search for the step's paths with the learned potential PET-MAD and D3(BJ) (74 atoms): 251 s on 16 vCPUs (Intel Xeon).", "r²SCAN+rVV10 relaxation in VASP, with the learned potential PET-MAD choosing the steps, 3 runs (72 to 74 atoms): 463 to 1,020 s each on 32 vCPUs (AMD EPYC, Intel Xeon).", "r²SCAN+rVV10 single point in VASP, after a rough start in RPBE, 7 runs (72 to 74 atoms): 280 to 1,793 s each on 32 vCPUs (AMD EPYC, Intel Xeon).", "r²SCAN+rVV10 search for saddles and their ends in VASP, with the learned potential PET-MAD choosing the steps (74 atoms): 2,813 s on 32 vCPUs (AMD EPYC).", "r²SCAN+rVV10 relaxation of a molecule in VASP, with the learned potential PET-MAD choosing the steps (2 atoms): 78 s on 8 vCPUs (AMD EPYC).", "r²SCAN+rVV10 single point of a molecule in VASP, after a rough start in RPBE (2 atoms): 106 s on 8 vCPUs (AMD EPYC).", "rev-vdW-DF2 single point of a molecule in VASP, after a rough start in RPBE (2 atoms): 46 s on 8 vCPUs (Intel Xeon).", "RPBE single point of a molecule in VASP, after a rough start in RPBE (2 atoms): 23 s on 8 vCPUs (Intel Xeon).", "HSE06-D3(BJ) single point of a molecule in VASP, after a rough start in RPBE (2 atoms): 39 s on 8 vCPUs (Intel Xeon).", "rev-vdW-DF2 single point in VASP, after a rough start in RPBE, 4 runs (72 to 74 atoms): 550 to 666 s each on 32 vCPUs (AMD EPYC).", "RPBE single point in VASP, after a rough start in RPBE, 4 runs (72 to 74 atoms): 380 to 488 s each on 32 vCPUs (AMD EPYC, Intel Xeon).", "HSE06-D3(BJ) single point in VASP, after a rough start in RPBE, 4 runs (72 to 74 atoms): 2,565 to 5,205 s each on 32 vCPUs (AMD EPYC, Intel Xeon).", "r²SCAN+rVV10 force constants by finite differences in VASP, 4 runs (72 to 74 atoms): 3,935 to 7,349 s each on 32 vCPUs (AMD EPYC, Intel Xeon).", "r²SCAN+rVV10 force constants by finite differences in VASP (2 atoms): 327 s on 8 vCPUs (Intel Xeon)."]}